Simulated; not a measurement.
{"formula": "C11H9Cl2N3O", "space_group": "P-1", "property": "orbital make-up of the electronic states", "method": {"name": "r²SCAN+rVV10, with Löwdin's projections of the states", "program": "our DFT code", "known_error": "In our tests on 61 crystals, our DFT code and VASP agreed within 0.05 eV on a centre and 1 point on a share nine times in ten, but another choice of orbitals often changes a share by 10 to 60% of itself, and typically moves a centre by 0.1 eV, or by 0.3 for an early metal's d and 0.7 for a metal's p."}, "notes": ["Our DFT code projects the states on free atoms' orbitals, made orthogonal by Löwdin's method, and our own script averages over energy, so counts and shares are approximate.", "A shell's centre is the mean energy of the middle 80% of its filled states, over all its element's atoms, and its marks are the means around their 10% and 90% points. Its count includes its share of the bonds, so a formally empty shell has one too.", "What a shell has below the lowest energy that is counted, as in the 2s bands of N, O and F, is left out, so its count can be short.", "Energies are from the valence-band top, and states are counted down to −12 eV. A shell may have gaps between its marks, so its centre is a mean and needn't be a level. Weight in a distant band can pull a mark far out, and the centre too.", "The shares of the highest filled and the lowest empty state are means over any states that are degenerate with them. Those within 0.3 eV can differ, since a flatter band nearby can outweigh that state.", "The rest of the states lies in shells that aren't named, such as most elements' outer s, or in no orbital, as between the atoms.", "The remaining notes are on the crystal's structure and ground state.", "In a crystal of molecules, the gap in r²SCAN+rVV10 was typically 35 to 45% narrower than by G₀W₀ in our tests."], "values": {"filled_shells": {"C 2p": {"electrons_per_atom": 2.7, "centre_eV": -4.72, "lower_mark_eV": -9.0, "upper_mark_eV": -0.9}, "H 1s": {"electrons_per_atom": 0.7, "centre_eV": -4.78, "lower_mark_eV": -8.8, "upper_mark_eV": -2.6}, "O 2p": {"electrons_per_atom": 4.5, "centre_eV": -3.29, "lower_mark_eV": -6.4, "upper_mark_eV": -0.5}, "N 2p": {"electrons_per_atom": 3.3, "centre_eV": -4.01, "lower_mark_eV": -9.4, "upper_mark_eV": -0.5}, "Cl 3p": {"electrons_per_atom": 5.0, "centre_eV": -3.0, "lower_mark_eV": -6.4, "upper_mark_eV": -1.2}}, "shares_within_0.3_eV_of_the_valence_band_top_percent": {"C 2p": 53, "N 2p": 25, "Cl 3p": 12, "O 2p": 5, "H 1s": 4, "the rest": 1}, "shares_within_0.3_eV_of_the_conduction_band_bottom_percent": {"C 2p": 67, "N 2p": 15, "O 2p": 12, "H 1s": 1, "the rest": 5}, "shares_of_the_highest_filled_state_percent": {"N 2p": 47, "C 2p": 42, "H 1s": 6, "O 2p": 4, "Cl 3p": 1, "the rest": 1}, "shares_of_the_lowest_empty_state_percent": {"C 2p": 65, "N 2p": 18, "O 2p": 9, "H 1s": 1, "the rest": 6}}, "structure": {"cell": {"a": 6.926, "b": 8.815, "c": 9.681, "alpha": 73.8, "beta": 86.22, "gamma": 84.65}, "sites": [["C", "2i", 0.0436, 0.2062, 0.1138], ["C", "2i", 0.1152, 0.8419, 0.9342], ["C", "2i", 0.1251, 0.3194, 0.9941], ["C", "2i", 0.1905, 0.6673, 0.4482], ["C", "2i", 0.2032, 0.5459, 0.5752], ["C", "2i", 0.2464, 0.6349, 0.3183], ["C", "2i", 0.2566, 0.9562, 0.8581], ["C", "2i", 0.2551, 0.7631, 0.1781], ["C", "2i", 0.2752, 0.3961, 0.5686], ["C", "2i", 0.3033, 0.4021, 0.9892], ["C", "2i", 0.3277, 0.3766, 0.433], ["H", "2i", 0.0968, 0.1653, 0.2212], ["H", "2i", 0.1536, 0.5663, 0.6774], ["H", "2i", 0.2236, 0.9985, 0.7446], ["H", "2i", 0.2528, 0.0569, 0.9034], ["H", "2i", 0.2875, 0.2982, 0.6652], ["H", "2i", 0.3108, 0.5031, 0.894], ["H", "2i", 0.3095, 0.4418, 0.0859], ["H", "2i", 0.4057, 0.9035, 0.8669], ["H", "2i", 0.4317, 0.3209, 0.9855], ["O", "2i", 0.3752, 0.8598, 0.1547], ["N", "2i", 0.0235, 0.3426, 0.8786], ["N", "2i", 0.1244, 0.7567, 0.0782], ["N", "2i", 0.3135, 0.4903, 0.3117], ["Cl", "2i", 0.0979, 0.8549, 0.4505], ["Cl", "2i", 0.4166, 0.1908, 0.4177]], "relaxed_in": "r²SCAN+rVV10", "starting_structure": "a measured one from the Crystallography Open Database"}, "ground_state": {"method": "r²SCAN+rVV10", "program": "our DFT code", "energy_above_hull_meV_per_atom": 343, "magnetic_order": "none"}, "notes_on_the_results": {"notes": ["The remaining notes are on the crystal's structure and ground state.", "Its volume ends 6% smaller than in the measured structure from which it began. The calculation leaves out thermal and zero-point expansion."]}, "run_times": {"this_property": ["Our DFT code, r²SCAN+rVV10 single point with density of states (52 atoms, 36 k-points, 336-point k-mesh for the density of states): 1.8 min on 16 vCPUs (AMD EPYC)."]}}